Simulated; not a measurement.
{"property": "energy of a planar fault in a random alloy", "host": "Ru", "host_structure": "hcp", "alloy": "Ru(1−x)Mo(x) at x = 0.167", "fault": "I2 stacking fault on (0 0 0 1)", "series": ["The I2 stacking fault on (0 0 0 1) in hcp Ru(1−x)Mo(x)"], "definition": "The energy is the excess over the same cell before it slips, for each unit of area. It's the mean over six planes, each slipped in turn, with no atoms changing places, and so with no segregation. The alloy is taken as random, in the host's structure, and needn't be stable so.", "method": "r²SCAN, with plane waves and PAW, in a leaning periodic cell of 72 atoms with no vacuum, and one fault in its 13 Å. The cell is a special quasirandom one of our own making, with as many guests in each plane, annealed so that their pairs, and the changes in those on slipping, are near a random alloy's. Its volume and c/a and atoms were relaxed. After each slip the atoms and the cell's height relaxed again. The plane waves faded out smoothly about a cutoff of 450 eV, with Gaussian smearing of 0.2 eV, and energies are taken to zero width. It was relaxed on 3×3×2 k-points, and its energy is on 6×6×4. The DFT code's search for lower electronic states ran on each final structure, on the coarser mesh, and included magnetic ones. PBEsol and RPBE repeated every slip as single points on r²SCAN's structures, at 360 and 360 eV. The structures were scaled by 0.996 for PBEsol and 1.011 for RPBE, which brings the pure host to that functional's own volume. There is no spin–orbit coupling, and no vibration or temperature. r²SCAN took 3 such cells, from different seeds, and the energy is their mean. The other methods took the first alone, and add r²SCAN's change from that to the mean. The details below are the first's.", "known_errors": "The changes from the pure host missed their check against six measured alloys, of Cu, Ag, Ni and Ge. All fell, as measured, but five fell too far, and the median error was 91% (19 mJ/m²). In Cu that can take the energy below zero, where the measured ones stay positive. The one semiconductor was GeSi, whose measured change is within its own error. Real alloys needn't be random. Denser k-meshes moved three metallic alloys' energies by about 2 mJ/m² or less, which is up to a third of a small one. Six pure metals in this short cell were within 3 mJ/m² of their own records, which is 16% for Ag. Dilute cells from different seeds can be alike, and then understate the error. ", "fault_energy_mJ_per_m2": {"r2SCAN": 539, "PBEsol": 543, "RPBE": 484}, "agreement": "The methods agree on the sign. They span 59, or 11% of their mean size.", "by_cell_r2SCAN_mJ_per_m2": [536, 538, 544], "by_slip_mJ_per_m2": {"r2SCAN": [594, 496, 497, 548, 572, 509], "PBEsol": [591, 507, 501, 550, 576, 514], "RPBE": [530, 449, 446, 491, 513, 457]}, "standard_deviation_of_single_slips_r2SCAN_mJ_per_m2": 41.9, "at_the_fault_r2SCAN": {"on_the_coarser_mesh_mJ_per_m2": 601, "expansion_along_the_normal_ang": 0.08, "bonds_across_a_plane": {"Mo–Mo": {"count": 1.0, "mean_ang": 2.808}, "Mo–Ru": {"count": 10.0, "mean_ang": 2.716}, "Ru–Ru": {"count": 25.0, "mean_ang": 2.741}}}, "before_the_slip_r2SCAN": {"a_ang": 2.725, "c_ang": 4.302, "a_over_the_host's": 1.0077, "bonds_in_the_cell": {"Mo–Mo": {"count": 12.0, "mean_ang": 2.771}, "Mo–Ru": {"count": 120.0, "mean_ang": 2.696}, "Ru–Ru": {"count": 300.0, "mean_ang": 2.692}}, "mean_bader_charges_e": {"Mo": 0.72, "Ru": -0.14}, "cell_ang": [[8.175, -4.72, 0.0], [0.0, 9.44, 0.0], [0.0, 0.0, 12.907]], "atoms_ang": ["Mo 1.370 0.811 1.059", "Ru 2.692 3.150 1.049", "Ru 4.097 0.786 1.102", "Ru 5.435 3.138 1.076", "Ru 6.822 0.787 1.069", "Mo -0.039 7.833 1.081", "Ru 1.371 5.497 1.081", "Ru 2.732 -1.588 1.095", "Ru 4.087 5.529 1.075", "Ru 5.442 -1.577 1.062", "Ru 6.811 -3.934 1.059", "Ru -0.005 3.162 1.084", "Ru 2.733 1.578 3.260", "Mo 4.064 3.901 3.143", "Ru 5.457 1.564 3.219", "Ru 6.827 3.925 3.238", "Ru 0.012 6.296 3.230", "Ru 1.366 -0.789 3.233", "Ru 2.710 6.296 3.229", "Ru 4.075 -0.801 3.210", "Mo 5.481 -3.140 3.211", "Ru 6.815 -0.792 3.239", "Ru 0.007 1.589 3.228", "Ru 1.339 3.931 3.225", "Ru 1.350 0.797 5.362", "Ru 2.709 3.154 5.383", "Ru 4.082 0.782 5.363", "Mo 5.469 3.140 5.387", "Ru 6.821 0.791 5.378", "Ru -0.004 7.852 5.362", "Ru 1.353 5.495 5.373", "Ru 2.739 -1.579 5.390", "Mo 4.077 5.550 5.435", "Ru 5.450 -1.558 5.378", "Ru 6.827 -3.932 5.399", "Ru 0.011 3.146 5.375", "Mo 2.709 1.596 7.479", "Ru 4.084 3.933 7.552", "Mo 5.493 1.568 7.581", "Ru 6.843 3.936 7.534", "Ru 0.003 6.302 7.526", "Ru 1.358 -0.791 7.516", "Ru 2.721 6.288 7.539", "Ru 4.096 -0.813 7.520", "Ru 5.453 -3.136 7.528", "Ru 6.823 -0.805 7.520", "Ru 0.009 1.584 7.532", "Ru 1.352 3.934 7.530", "Mo 1.344 0.810 9.736", "Ru 2.710 3.155 9.691", "Ru 4.079 0.778 9.685", "Ru 5.455 3.162 9.670", "Ru 6.831 0.774 9.682", "Ru -0.026 7.846 9.684", "Ru 1.355 5.490 9.681", "Mo 2.738 -1.604 9.616", "Ru 4.096 5.519 9.684", "Ru 5.453 -1.573 9.683", "Ru 6.801 -3.933 9.677", "Ru 0.002 3.152 9.677", "Ru 2.732 1.597 11.825", "Ru 4.072 3.940 11.845", "Mo 5.487 1.598 11.820", "Ru 6.818 3.937 11.813", "Ru 0.021 6.295 11.826", "Ru 1.353 -0.795 11.829", "Ru 2.723 6.302 11.826", "Mo 4.077 -0.809 11.884", "Ru 5.457 -3.161 11.830", "Ru 6.823 -0.793 11.828", "Ru -0.012 1.601 11.843", "Ru 1.348 3.930 11.831"]}, "run_times": ["r²SCAN relaxation of the perfect crystal, in the DFT code (2 atoms): 19 s on 8 vCPUs (AMD EPYC).", "r²SCAN relaxation and single point of the perfect alloy, in the DFT code, 3 runs (72 atoms): 610 to 735 s each on 16 vCPUs (AMD EPYC).", "r²SCAN relaxation and single point of the alloy, slipped on one plane, in the DFT code, 18 runs (72 atoms): 563 to 922 s each on 16 vCPUs (AMD EPYC).", "PBEsol search for the perfect crystal's volume, in the DFT code (2 atoms): 7 s on 8 vCPUs (AMD EPYC).", "PBEsol single points on r²SCAN's structures, in the DFT code, 7 runs (72 atoms): 192 to 254 s each on 16 vCPUs (AMD EPYC).", "RPBE search for the perfect crystal's volume, in the DFT code (2 atoms): 9 s on 8 vCPUs (AMD EPYC).", "RPBE single points on r²SCAN's structures, in the DFT code, 7 runs (72 atoms): 196 to 227 s each on 16 vCPUs (AMD EPYC)."]}